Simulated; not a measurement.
{"formula": "MnVF4", "space_group": "Cmmm", "property": "electric field gradients and quadrupole couplings", "method": {"name": "r²SCAN+U (U = 1.7 eV on Mn and 1 eV on V)", "program": "dft", "known_error": "In our tests on 74 crystals, none a known magnet or with a U, 83 quadrupole couplings lay typically 10% from the measured ones, but small ones can be far off, and in four salts with nearly degenerate d orbitals Fe's Mössbauer splittings were mostly 1.6 to 3 times too large."}, "notes": ["The gradients are for atoms at rest. Vzz is the tensor's principal value of largest size. A coupling is the size of eQVzz/h, for the isotope's tabulated quadrupole moment Q (Stone, IAEA, INDC(NDS)-0833, 2021). A site's number counts its element's sites in the structure's order.", "The gradients are those of the magnetic state, whose order, uneven filling of the orbitals or slight distortion can give a site a gradient or an asymmetry that the structure's symmetry forbids. Where it makes a site's atoms differ, the largest is given. An NQR line leaves out the hyperfine field of that order, which would split it.", "The remaining notes are on the crystal's structure and ground state.", "In our tests on five chlorides and bromides, the gap in r²SCAN with a U was up to 1.5 eV too narrow. We have tested no fluoride, whose gap may be several eV too narrow.", "r²SCAN+U can choose the wrong magnetic order, or give one to a crystal that really has none."], "structure": {"cell": {"a": 6.849, "b": 6.861, "c": 3.286}, "sites": [["Mn", "2a", 0, 0, 0], ["V", "2c", 0.5, 0, 0.5], ["F", "4g", 0.3085, 0, 0], ["F", "4j", 0, 0.1967, 0.5]], "relaxed_in": "r²SCAN+U (U = 1.7 eV on Mn and 1 eV on V)", "starting_structure": "a calculated one from the Alexandria database"}, "values": {"sites": {"Mn": {"Vzz_1e21_V_per_m2": 2.2, "asymmetry": 0.38, "isotope": "55Mn", "quadrupole_coupling_size_MHz": 17.6, "highest_NQR_line_MHz": 5.14}, "V": {"Vzz_1e21_V_per_m2": 1.62, "asymmetry": 0.59, "Vzz_axis": "along a", "isotope": "51V", "quadrupole_coupling_size_MHz": 2.04, "highest_NQR_line_MHz": 0.421}, "F1": {"Vzz_1e21_V_per_m2": -6.24, "asymmetry": 0.16}, "F2": {"Vzz_1e21_V_per_m2": -5.91, "asymmetry": 0.46}}}, "ground_state": {"method": "r²SCAN+U", "program": "dft", "energy_above_hull_meV_per_atom": 3, "magnetic_order": "ferrimagnetic"}, "notes_on_the_results": {"notes": ["By Löwdin's projections, V's d orbitals hold 3.47 electrons, and dxy + dx²−y² − (dxz + dyz)/2 − dz² is −0.07, with z along the axis of Vzz. These counts move charge from anions to cations, so they compare only between sites with like neighbours, and to about 0.03 electron. A positive imbalance makes Vzz more positive, but uneven p orbitals, which aren't counted, often outweigh it."]}, "run_times": {"this_property": ["r²SCAN+U single point with electric field gradients (6 atoms, 512 k-points, spin-polarised): 26 s on 4 vCPUs (AMD EPYC).", "r²SCAN+U single point (6 atoms, 512 k-points, spin-polarised): 36 s on 4 vCPUs (AMD EPYC).", "Together these used 4.1 vCPU-minutes."]}}